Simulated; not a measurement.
{"formula": "TiPdZn", "space_group": "Ama2", "property": "electric field gradients and quadrupole couplings", "method": {"name": "r²SCAN", "program": "our DFT code", "known_error": "In our tests on 74 crystals, none a known magnet or with a U, 83 quadrupole couplings lay typically 10% from the measured ones, but small ones can be far off, and in four salts with nearly degenerate d orbitals Fe's Mössbauer splittings were mostly 1.6 to 3 times too large."}, "notes": ["The gradients are for atoms at rest. Vzz is the tensor's principal value of largest size. A coupling is the size of eQVzz/h, for the isotope's tabulated quadrupole moment Q (Stone, IAEA, INDC(NDS)-0833, 2021).", "The gradient at Pd is what is left of large parts that cancel. In our repeats of gradients over 0.3 × 10²¹ V/m² that passed our other checks, our DFT code's and VASP's sizes differed by over a quarter at 3 of 36 sites of Pd and 12 of 55 of Pt.", "The gradients are those of the magnetic state, whose order, uneven filling of the orbitals or slight distortion can give a site a gradient or an asymmetry that the structure's symmetry forbids. Where it makes a site's atoms differ, the largest is given. An NQR line leaves out the hyperfine field of that order, which would split it.", "The remaining notes are on the crystal's structure and ground state.", "r²SCAN can give a metal moments that are too large, or that the real one lacks, and can choose the wrong order."], "caution": "Some of these results are doubtful; see the notes after them.", "values": {"sites": {"Ti": {"Vzz_1e21_V_per_m2": 1.2, "asymmetry": 0.31, "isotope": "49Ti", "quadrupole_coupling_size_MHz": 7.18, "highest_NQR_line_MHz": 1.52}, "Pd": {"Vzz_1e21_V_per_m2": 2.39, "asymmetry": 0.13, "isotope": "105Pd", "quadrupole_coupling_size_MHz": 38.1, "highest_NQR_line_MHz": 11.4}, "Zn": {"Vzz_1e21_V_per_m2": -1.2, "asymmetry": 0.23, "Vzz_axis": "along its bonds to Pd and Ti", "isotope": "67Zn", "quadrupole_coupling_size_MHz": 3.54, "highest_NQR_line_MHz": 1.05}}}, "structure": {"cell": {"a": 4.586, "b": 4.694, "c": 8.29}, "sites": [["Ti", "4b", 0.25, 0.2087, 0], ["Pd", "4b", 0.25, 0.1991, 0.3274], ["Zn", "4b", 0.25, 0.2027, 0.6686]], "relaxed_in": "r²SCAN", "starting_structure": "a calculated one from the Alexandria database"}, "ground_state": {"method": "r²SCAN", "program": "our DFT code", "energy_above_hull_meV_per_atom": 21, "magnetic_order": "antiferromagnetic"}, "notes_on_the_results": {"notes": ["At Ti and Pd, a coarser mesh of k-points may change the gradient by up to a quarter, or by 0.04 × 10²¹ V/m² where it is small.", "The remaining notes are on the crystal's structure and ground state.", "The crystal lies 21 meV per atom above another structure of this formula, one built by analogy with a form of TiPtAl, in space group P6_3/mmc."]}, "run_times": {"this_property": ["Our DFT code, r²SCAN single point with electric field gradients, 2 runs (12 atoms, spin-polarised): 48 s (486 k-points) and 80 s (1,056 k-points) on 16 vCPUs (Intel Xeon)."]}}